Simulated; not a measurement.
{"formula": "Bi2AsS2", "space_group": "C2/m", "property": "point defect", "of": {"defect": "interstitial H"}, "method": {"name": "DD-RSH-CAM supercell at one k-point, with the atoms held where r²SCAN+rVV10 left them after a search in PBEsol, and corrected for its size", "program": "VASP 6.6.1, with our DFT code for the band gap and the permittivities, and pydefect 0.10.1 for the correction", "known_error": "Hydrogen's levels were 0.13 eV from measured ones on average in eight semiconductors."}, "notes": ["Those differ slightly, which adds to the error of any difference between the runs, and can by itself fail a check.", "Only its likeliest places were calculated, so a lower one may have been missed. Only the nearest neighbours are listed, so longer bonds may be left out.", "A shallow level's depth isn't the hybrid's own, since the model takes its mass and permittivity from the study in r²SCAN.", "The remaining notes are on the crystal's structure and ground state.", "Without spin–orbit coupling, the gap in r²SCAN+rVV10 of a compound of Pb, Bi or Po can be far wider than the real one, as it is in PbTe and Bi₂Te₃.", "With spin–orbit coupling a gap in r²SCAN+rVV10 is usually too narrow, so it needn't be nearer the real one than the gap without."], "caution": "Some of these results are doubtful; see the notes after them.", "structure": {"cell": {"a": 10.841, "b": 4.057, "c": 12.699, "beta": 112.94}, "sites": [["Bi", "4i", 0.087, 0, 0.3975], ["Bi", "4i", 0.2736, 0, 0.8331], ["As", "4i", 0.1152, 0, 0.0088], ["S", "4i", 0.3317, 0, 0.4211], ["S", "4i", 0.4737, 0, 0.7634]], "relaxed_in": "r²SCAN+rVV10", "starting_structure": "a calculated one, made by putting other elements into a structure from the Materials Project or the Crystallography Open Database and relaxing it with the learned potential PET-OMat"}, "values": {"host_band_gap_eV": 0.55, "stable_charges": [1, 0], "transition_levels": [{"charges": "+1/0", "above_valence_band_eV": 0.55, "below_conduction_band_eV": 0.0, "kind": "shallow donor"}]}, "ground_state": {"method": "r²SCAN+rVV10", "program": "our DFT code", "energy_above_hull_meV_per_atom": 15, "magnetic_order": "none"}, "notes_on_the_results": {"notes": ["Charges from +1 to −1 were calculated, in a supercell of 50 atoms whose images lie 10.8 Å apart. There, at one mean-value k-point, away from Γ, VASP relaxed 16 defect structures with PBEsol, and then, with r²SCAN+rVV10, the best at each charge that the defect held. A relaxation stops, often at its first step in the second functional, once it is predicted to gain under 4 meV more in the first or 8 meV in the second, and that gain is counted. One that runs out of steps may have up to 50 meV left. The size correction (after Kumagai and Oba) uses a static permittivity of 17 to 65 by axis, from our DFT code's perturbation theory with r²SCAN. That functional gives this crystal a direct gap of only 0.53 eV, so the permittivity is a rough one, from a coarse k-mesh that avoids the points of high symmetry.", "VASP then ran DD-RSH-CAM on three of the defect's structures and on the perfect cell, with the atoms held. Those are the states that were stable in r²SCAN or might become so, and the hybrid hasn't tested any other charge. The valence-band top is the perfect cell's highest level, moved by r²SCAN's step from its k-point to the true top, and the gap of 0.6 eV is DD-RSH-CAM's by our DFT code. Spin–orbit coupling is left out, and may narrow that gap by up to about 1 eV. DD-RSH-CAM's share of exact exchange falls from 100% at short range to 7% at long range, which is the inverse of the crystal's electronic permittivity, and is half way between at 0.4 Å.", "As the Fermi level rises through the gap, the defect's charge goes from +1 to 0. (+1/0) is shallow: no deeper state of its electron was found, and a hydrogen-like model with a calculated band mass of 0.28 free-electron masses binds it by under 0.01 eV. No negative state was found to be stable in the gap (though the crossing (+1/−1) lies only 0.40 eV inside the conduction band).", "Counting from the valence-band top, the study from r²SCAN+rVV10's energies, in HSE06's gap of 0.7 eV, has (+1/0) shallow, under 0.01 eV from the conduction-band bottom by a hydrogen-like model.", "At a charge of +1, it has 1 S at 1.36 Å.", "In DD-RSH-CAM some of the charge is in a band at a charge of 0, so that state is left out.", "These further numbers aren't settled. A state at a charge of 0 isn't counted, since some of the charge is in a band. If it is counted, then by DD-RSH-CAM's own states, at +1, 0 and −1, (+1/0) lies 0.39 eV inside the conduction band. The energy of so spread an electron depends on the cell. At its one k-point, the perfect crystal's lowest empty level lies 0.60 eV above the conduction-band bottom, and the electron gains up to 0.12 eV by exchange with itself."]}, "run_times": {"this_property": ["Our DFT code, r²SCAN DFPT permittivity and Born charges with their ground state (10 atoms, 180 k-points, further k-points of its own for the field's response): 2.2 min on 16 vCPUs (AMD EPYC).", "Our DFT code, RPA@r²SCAN dielectric matrix at one q-point with its ground state (10 atoms, 3 k-points, 1,073 empty bands, 150 eV screening cutoff): 22 s on 16 vCPUs (AMD EPYC).", "Our DFT code, DD-RSH-CAM single point (10 atoms, 100 k-points): 2.9 min on 16 vCPUs (AMD EPYC).", "Our DFT code, DD-RSH-CAM's screened stand-in single point with band energies (10 atoms, 100 k-points, bands at 5 k-points): 6.4 min on 16 vCPUs (Intel Xeon).", "Our DFT code, r²SCAN single point, 2 runs (10 atoms): 8 s (36 k-points) and 12 s (180 k-points) on 4 vCPUs (Intel Xeon).", "Our DFT code, r²SCAN single point with band energies, 3 runs (10 atoms): from 14 s (100 k-points, bands at 4 k-points) to 22 s (108 k-points, bands at 39 k-points) on 4 vCPUs, summing to 58 s.", "Our DFT code, HSE06 single point with band energies (10 atoms, 100 k-points, bands at 5 k-points): 4.3 min on 16 vCPUs (AMD EPYC).", "Our DFT code, r²SCAN DFPT permittivity and Born charges with their ground state (10 atoms, 40 k-points): 2.0 min on 16 vCPUs (AMD EPYC).", "Our DFT code, r²SCAN DFPT Γ-point phonons with their ground state (10 atoms, 40 k-points): 7.0 min on 16 vCPUs (AMD EPYC).", "pydefect, finite-size charge corrections, 18 runs: 2 to 4 s each on 4 vCPUs (AMD EPYC), summing to 40 s.", "Its runs, timed or not, include those on the perfect crystal, and the semilocal search for the defect's structures."]}}